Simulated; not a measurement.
{"formula": "Bi3AsS3", "space_group": "P2_1/m", "property": "refractive index and optical absorption", "method": {"name": "r²SCAN+rVV10 by independent particles, moved to HSE06's gap, without excitons, local fields, phonons or spin–orbit coupling", "program": "dft", "known_error": "In our test on PbTe, whose gap spin–orbit coupling nearly closes, this method falsely made it a solar cell of 28% efficiency."}, "notes": ["Local fields would lower the index and the absorption most for light polarised perpendicular to its layers. In our tests on four layered semiconductors, that index less the one within the layers was 0.2 to 0.6 too high, so a large birefringence may be half the real one, and a small one many times too small or of the wrong sign. If p, d or f levels of Bi form a band edge, spin–orbit coupling mixes them, which can shrink the spread between polarisations.", "The onsets share the error of HSE06's gap. In our tests on 56 compounds of Tl, Pb or Bi, HSE06 without spin–orbit coupling missed the measured gap by 0.5 eV on average, and was usually too wide.", "Coordinates of k are in the reciprocal axes of the conventional cell.", "The remaining notes are on the crystal's structure and ground state.", "Without spin–orbit coupling, the gap in r²SCAN+rVV10 of a compound of Pb, Bi or Po can be far wider than the real one, as it is in PbTe and Bi₂Te₃.", "With spin–orbit coupling a gap in r²SCAN+rVV10 is usually too narrow, so it needn't be nearer the real one than the gap without."], "caution": "Some of these results are doubtful; see the notes after them.", "structure": {"cell": {"a": 8.153, "b": 4.124, "c": 11.46, "beta": 100.09}, "sites": [["Bi", "2e", 0.093, 0.25, 0.3542], ["Bi", "2e", 0.6017, 0.25, 0.352], ["Bi", "2e", 0.7271, 0.25, 0.9003], ["As", "2e", 0.663, 0.25, 0.6447], ["S", "2e", 0.0447, 0.25, 0.1235], ["S", "2e", 0.1647, 0.25, 0.628], ["S", "2e", 0.5217, 0.25, 0.1249]], "relaxed_in": "r²SCAN+rVV10", "starting_structure": "a calculated one from the Alexandria database"}, "values": {"refractive_index_at_long_wavelengths": 4.88, "electronic_permittivity": 23.8, "refractive_index_at_589_nm": 4.43, "refractive_index_at_589_nm_by_polarisation": {"along b": 4.12, "along a": 4.52, "perpendicular to the ab plane": 5.11}, "birefringence_at_long_wavelengths": 1.505, "birefringence_at_589_nm": 0.987, "abbe_number": null, "onset_of_direct_absorption_at_1_per_μm_eV": 0.84, "onset_above_band_gap_eV": 0.16, "onset_of_direct_absorption_at_10_per_μm_eV": 1.17, "direct_absorption_at_589_nm_per_μm": 80, "efficiency_of_an_ideal_solar_cell_0.5_μm_thick_by_direct_absorption_percent": 20.8}, "ground_state": {"method": "r²SCAN+rVV10", "program": "dft", "energy_above_hull_meV_per_atom": 66, "magnetic_order": "none"}, "notes_on_the_results": {"notes": ["Spin–orbit coupling takes much of HSE06's gap, so this spectrum, which lacks it, may be far from the real one.", "Every transition is moved up by 0.14 eV, which makes the least direct gap 0.70 eV, as in HSE06. That is also its band gap, to within 0.02 eV.", "The transition across r²SCAN+rVV10's least direct gap, at a point near k = (0.08, 0, −0.21), is allowed: its Kane energy 2|p|²/m is 1.79 eV, as a mean over polarisations.", "Some polarisation reaches 1 per μm at 0.73 eV, and at 1.11 eV all of them do, a spread of 0.37 eV. The first polarisation lies perpendicular to the bc plane and the last perpendicular to the ab plane, 83° apart.", "Up to 8 eV, the mean ε₂, smoothed, has a peak of 37 at 1.8 eV.", "Light of 589 nm lies above the direct gap, so the index there is the real part of a complex one, which we haven't tested and which can change fast with the wavelength. The mean index doesn't rise from 656 nm to 486, where it is 5.35 and 3.35, so it has no Abbe number.", "Sunlight (AM1.5G) offers 60.9 mA/cm² above the band gap of 0.69 eV, of which a film 500 nm thick on a mirror, with no reflection at its front, absorbs 55.2. With only the radiative loss of a perfect absorber with that gap, a film's efficiency would be 20.8%.", "Spin–orbit coupling, which is left out, leaves little or no band gap, and may move the onsets too. A solar cell's efficiency could be far from this one.", "The remaining notes are on the crystal's structure and ground state.", "The crystal's relaxation moved far from the starting structure."]}, "run_times": {"this_property": ["HSE06 single point with band energies (14 atoms, 48 k-points, bands at 6 k-points): 24 s on 32 vCPUs (AMD EPYC).", "r²SCAN+rVV10 single point with independent-particle optics, 2 runs (14 atoms, 84 k-points): 12 s (1 k-point for the optics, 22 empty bands) and 9.6 min (68 empty bands) on 16 vCPUs (AMD EPYC).", "Together these used 2.8 vCPU-hours."]}}